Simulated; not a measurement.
{"formula": "TaW8Mo3", "space_group": "C2/m", "property": "orbital make-up of the electronic states", "method": {"name": "r²SCAN, with Löwdin's projections of the states", "program": "our DFT code", "known_error": "In our tests on 61 crystals, our DFT code and VASP agreed within 0.05 eV on a centre and 1 point on a share nine times in ten, but another choice of orbitals often changes a share by 10 to 60% of itself, and typically moves a centre by 0.1 eV, or by 0.3 for an early metal's d and 0.7 for a metal's p."}, "notes": ["Our DFT code projects the states on free atoms' orbitals, made orthogonal by Löwdin's method, and our own script averages over energy, so counts and shares are approximate.", "A shell's centre is the mean energy of the middle 80% of its filled states, over all its element's atoms, and its marks are the means around their 10% and 90% points. Its count includes its share of the bonds, so a formally empty shell has one too.", "Energies are from the Fermi level, and states are counted down to −17 eV. A shell may have gaps between its marks, so its centre is a mean and needn't be a level. Weight in a distant band can pull a mark far out, and the centre too.", "Densities of states are of both spins, and are converged to about 5%, except beside narrow peaks and in dips. Those at the Fermi level are averaged over about 0.1 eV, so beside a steep edge they take in its tail.", "The rest of the states lies in shells that aren't named, such as most elements' outer s, or in no orbital, as between the atoms. Most metals' empty p shells aren't projected on, so their neighbours' counts and shares take in part of that weight.", "These states are calculated without spin–orbit coupling, which would split Ta 5d and W 5d."], "values": {"filled_shells": {"Ta 5d": {"electrons_per_atom": 4.0, "centre_eV": -2.77, "lower_mark_eV": -5.1, "upper_mark_eV": -0.9}, "W 5d": {"electrons_per_atom": 4.9, "centre_eV": -3.03, "lower_mark_eV": -5.1, "upper_mark_eV": -1.2}, "Mo 4d": {"electrons_per_atom": 5.2, "centre_eV": -3.05, "lower_mark_eV": -5.2, "upper_mark_eV": -1.2}}, "states_at_the_fermi_level_per_eV_per_atom": 0.34, "mean_states_per_eV_per_atom_in_ranges_from_the_fermi_level": {"−1.5 to 0 eV": 0.56, "−0.3 to 0 eV": 0.37, "0 to 0.3 eV": 0.42, "0 to 1.5 eV": 0.68}, "shares_at_the_fermi_level_percent": {"W 5d": 54, "Mo 4d": 22, "Ta 5d": 7, "the rest": 16}, "states_at_the_fermi_level_per_eV_per_atom_of_its_element": {"Ta 5d": 0.3, "W 5d": 0.28, "Mo 4d": 0.31}}, "structure": {"cell": {"a": 9.526, "b": 4.487, "c": 9.526, "beta": 109.47}, "sites": [["Ta", "2a", 0, 0, 0], ["W", "4i", 0.0829, 0, 0.7476], ["W", "4i", 0.1667, 0, 0.5009], ["W", "4i", 0.2513, 0, 0.2525], ["W", "4i", 0.3313, 0, 0.0002], ["Mo", "2d", 0, 0.5, 0.5], ["Mo", "4i", 0.4163, 0, 0.7489]], "relaxed_in": "r²SCAN", "starting_structure": "a calculated one from the Alexandria database"}, "ground_state": {"method": "r²SCAN", "program": "our DFT code", "energy_above_hull_meV_per_atom": 21, "magnetic_order": "none"}, "notes_on_the_results": {"notes": ["Within 1.5 eV of the Fermi level the density of states, per eV and atom and averaged over about 0.1 eV, is highest (1.18) at the lower end of that range. Within 1.5 eV of the Fermi level it is lowest (0.34) at the Fermi level."]}, "run_times": {"this_property": ["Our DFT code, r²SCAN single point with density of states (12 atoms, 9×9×9 k-mesh, 17×17×17 k-mesh for the density of states): 2.2 min on 16 vCPUs (AMD EPYC)."]}}